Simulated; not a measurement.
{"subject": "Diffusion of one Mo adatom on two layers of pseudomorphic Ag on Mo(110)", "series": ["Adatoms on two layers of pseudomorphic Ag on Mo(110), in which the adatom changes", "Mo adatoms on Mo(110), with a pseudomorphic cap beneath them, in which the cap changes"], "substrate": "The cell has Ag₃₂Mo₄₈ and one adatom, in 10.89 × 10.89 Å at 109°, and is 24.4 Å high. It was cut from the bcc crystal (a = 3.143 Å in r²SCAN+rVV10), with close-packed rows along x, and its lowest 32 atoms are held. The added element's arrangement is a chosen model, begun on the sites that continue the metal's own stacking, and wasn't compared with others, such as mixed, clustered or misfitted ones. The clean slab was relaxed in each semilocal method, also from one random shake, after which it distorted by up to 0.56 Å in r²SCAN+rVV10 (which lowers the cell by 0.04 eV). Each method keeps its own lowest structure, and the others' began from r²SCAN+rVV10's. The lowest site's slab was also relaxed without its adatom. That found nothing lower in r²SCAN+rVV10 and PBEsol. It ended under that clean slab, by 0.12 eV in RPBE (with atoms moved by up to 1.5 Å). So there adsorption energies count from that reconstructed layer, which this cell's size may select, and whose arrangement the site may or may not share. The clean surface's other values, the changes from it and the names of places are of the first structure. No other reconstruction was tried, whatever the real face does.", "method": {"r²SCAN+rVV10": "Plane-wave PAW in the DFT code, with a cutoff of 450 eV (the middle of a smooth one), 3 × 3 k-points centred on Γ, Gaussian smearing of 0.15 eV extrapolated to zero, and a dipole correction. Spin is collinear, with a free moment. Each site and saddle is converged to 0.03 eV/Å on DFT's own forces, and each saddle's DFT curvature along its path is negative or nearly zero, unless a doubt says otherwise. Forces had an SCF tolerance of 1e-6 eV an atom, which is looser than the default. Each energy had the default, and the program's search for lower electronic states.", "PBEsol": "Converged in the same way at its own lattice constant (-0.4%), with a cutoff of 420 eV. Its points began at r²SCAN+rVV10's, and it had no search of its own for other sites or paths.", "RPBE": "Converged in the same way at its own lattice constant (+1.0%), with a cutoff of 420 eV. r²SCAN+rVV10's points didn't give its barriers, so it had a search of its own, from those paths.", "search": "The learned potential PET-MAD-S v1.6.0 and then PET-OMat-S v1.0.0, corrected to this case's 76 r²SCAN+rVV10 points, proposed the structures. From 9 unlike places it found 2 sites and traced 17 paths between sites, and 6 exchanges with one surface atom, of which DFT followed the lowest if it came within about 0.6 eV of the hops. Every energy here is DFT's, but which sites a saddle joins, and the stability of each point in other directions, rest on that corrected potential.", "left_out": "The energies have no zero-point or thermal part, and no spin–orbit coupling. The cell is neutral, and the surface has no defects but those named."}, "known_errors": ["No measurement on a strained, capped, alloyed or partly covered metal was compared. Against 87 measured barriers on flat faces, mostly of metals, r²SCAN+rVV10's median error is 26% (0.08 eV), more often too high than too low, which misses our mark of 20%. Between cases that share an adatom or a substrate and differ by over 0.1 eV, it has the right order in 169 of 186 pairs, with a mean error of 47% of the mean difference. The measurements have errors too, and those of different laboratories sometimes differ severalfold. On the 67 that all three have, the median errors are 25% in r²SCAN+rVV10, 26% in PBEsol and 19% in RPBE.", "Against 26 measured adsorption energies of metal atoms, nearly all on metals, r²SCAN+rVV10's median error is 26% (0.53 eV; always guessing the measured median gives 15%), and it binds too strongly in 21. That misses our mark of 10%.", "A harder search from other starts, begun on another potential, was made for 24 random cases of this sort. It changed none of 31 barriers by over 0.03 eV, and 2 more had a value in only one of the searches. Rearranged structures are only met by chance, and it met one over 0.1 eV below the usual search's lowest in 1 of those cases. In one its lowest site was 1.6 eV (20%) higher.", "In 15 random cases on flat metals, two more layers with a finer k-mesh and more vacuum changed barriers by a mean of 0.01 eV (2% of their mean size) and at most 0.03 eV, and adsorption energies by a mean of 0.04 eV (1% or less of their mean size) and at most 0.14 eV. In 1 case the larger cell gave no barrier. In one more the two cells' lowest sites were unlike structures, 2.8 eV apart.", "In 11 random cases on flat metals, a wider cell changed barriers by a mean of 0.01 eV (3% of their mean size) and at most 0.07 eV, and adsorption energies by a mean of 0.04 eV (1% of their mean size) and at most 0.11 eV. In one more the two cells' lowest sites were unlike structures, 1.1 eV apart."], "meanings": "An adsorption energy is from the clean slab and the free atom, and is negative where the atom binds. A barrier for hopping is the highest saddle on the lowest route that was found from the adatom's lowest site to a copy of it, less that site's energy. A structure counts as rearranged, and not as a site, if an atom of the slab has left its place, or if the adatom lies over 2 Å below where it would touch the slab from above (by covalent radii). In an exchange the adatom takes a surface atom's place, and that atom becomes the adatom. Its barrier also counts from the lowest site.", "doubts": ["Some of these results are doubtful; see the notes after them."], "energies_eV": {"barrier for hopping, in the easiest direction": {"r²SCAN+rVV10": 0.245, "PBEsol": 0.326}, "barrier for exchange with a surface atom": {"r²SCAN+rVV10": 0.823, "PBEsol": 0.828, "RPBE": 0.385}, "adsorption energy": {"r²SCAN+rVV10": -2.146, "PBEsol": -2.52, "RPBE": -1.604}}, "not_found": ["The barrier for hopping in the easiest direction isn't given in RPBE, as its saddle lies on another arrangement of the whole top layer than its site."], "agreement_between_methods": ["The barrier for hopping spans 0.081 eV among these 2 methods, or 28% of their mean size.", "The adsorption energy spans 0.916 eV among these 3 methods, or 44% of their mean size.", "Of the easiest hop and exchange, the easiest hop is lower in r²SCAN+rVV10 and PBEsol.", "They agree on the sign of each energy that more than one of them gives."], "rates_per_second": {"about": "At 25, 100, 250 and 400 °C, for crossing one copy of that saddle from the site that its barrier counts from, by transition-state theory with no tunnelling or recrossing. Every method takes r²SCAN+rVV10's prefactors, which treat the adatom alone, on a held slab, as a quantum harmonic oscillator. The prefactors haven't been checked against measurements, and an error of 0.1 eV in a barrier changes a rate 49-fold at 25 °C and 5.6-fold at 400 °C.", "hopping, in the easiest direction": {"prefactor": "2.2e12, 2.2e12, 2.2e12, 2.2e12 (from vibrations of 2.1, 2.1 and 3.5 THz at the site, and 1.9 and 3.7 THz across the saddle)", "r²SCAN+rVV10": "1.6e8, 1.1e9, 9.6e9, 3.2e10", "PBEsol": "6.8e6, 8.7e7, 1.6e9, 8.0e9", "fastest_over_slowest": "23, 12, 6, 4"}, "exchange with a surface atom": {"prefactor": "2.2e12, 2.2e12, 2.2e12, 2.2e12 (assumed to be that for hopping in the easiest direction, so these rates may be tenfold off or more)", "r²SCAN+rVV10": "2.7e-2, 1.7e1, 2.6e4, 1.5e6", "PBEsol": "2.2e-2, 1.4e1, 2.3e4, 1.4e6", "RPBE": "6.9e5, 1.4e7, 4.3e8, 2.9e9", "fastest_over_slowest": "3.1e7, 9.6e5, 1.9e4, 2.1e3"}}, "routes_in_r²SCAN+rVV10": {"barrier for hopping, in the easiest direction": "Routes of this height span the whole plane. On the corrected potential one of them has 3 moves, of 0.1, 2.6 and 0.1 Å, and advances by (-0.9, 2.6) Å. A move of under 0.3 Å is the surface's own rearrangement, such as a dimer's flip.", "barrier for exchange with a surface atom": "On the corrected potential the Ag atom that is pushed out ends 3.2 Å from where the adatom was, along [001]."}, "sites_and_saddles_in_r²SCAN+rVV10": {"lowest site": {"place": "a long bridge (the lattice's own site)", "nearest_neighbours_A": "1 Ag at 2.85, 2 Ag at 2.86, 1 Ag at 2.88", "height_over_the_clean_slab's_outermost_atom_A": 2.12, "most_displaced_atom_of_the_slab": "Ag, by 0.54 Å", "adatom's_Bader_charge_e": 0.39, "adatom's_Hirshfeld_moment_muB": 4.52, "cell's_moment_muB": 4.88, "change_in_the_work_function_eV": -0.42, "atoms_around_the_adatom_A": "Mo 0.00 0.00 0.00; Ag -1.35 -1.23 -2.18; Ag 1.40 -1.24 -2.16; Ag 1.34 1.52 -2.02; Ag -1.40 1.52 -2.01; Ag -0.16 -3.74 -2.10"}, "saddle of the hop": {"energy_over_the_lowest_site_eV": 0.245, "place": "a short bridge", "nearest_neighbours_A": "2 Ag at 2.77, 1 Ag at 3.21, 1 Ag at 3.31", "height_over_the_clean_slab's_outermost_atom_A": 2.25, "most_displaced_atom_of_the_slab": "Ag, by 0.22 Å", "adatom's_Bader_charge_e": 0.36, "adatom's_Hirshfeld_moment_muB": 4.68, "cell's_moment_muB": 4.94, "change_in_the_work_function_eV": -0.48, "adatom's_rough_share_of_the_motion_along_the_path": 0.92, "atoms_around_the_adatom_A": "Mo 0.00 0.00 0.00; Ag -1.38 0.10 -2.40; Ag 1.44 -0.02 -2.36; Ag -0.31 -2.39 -2.12; Ag 0.48 2.51 -2.12; Ag -2.24 2.68 -2.21; Ag 2.41 -2.57 -2.19"}, "saddle of the exchange": {"energy_over_the_lowest_site_eV": 0.823, "nearest_neighbours_A": "1 Ag at 2.74, 1 Ag at 2.80, 1 Ag at 2.84, 1 Ag at 2.86", "height_over_the_clean_slab's_outermost_atom_A": 1.98, "most_displaced_atom_of_the_slab": "Ag, by 2.14 Å, with its neighbours 3 Ag at 2.73, 1 Mo at 2.74 Å", "adatom's_Bader_charge_e": 0.43, "adatom's_Hirshfeld_moment_muB": 4.36, "cell's_moment_muB": 4.93, "change_in_the_work_function_eV": -0.26, "adatom's_rough_share_of_the_motion_along_the_path": 0.3, "atoms_around_the_adatom_A": "Mo 0.00 0.00 0.00; Ag -1.60 -2.21 -0.25; Ag 1.00 1.61 -2.06; Ag 1.68 -1.07 -2.03; Ag -1.72 1.20 -1.94; Ag -3.48 -1.20 -1.96; Ag -0.08 -3.66 -2.00"}, "end of the exchange": {"nearest_neighbours_A": "1 Ag at 2.74, 1 Ag at 2.77, 1 Ag at 2.78, 2 Ag at 2.79, 1 Ag at 2.83, 1 Ag at 2.96, 1 Ag at 2.97, 1 Ag at 3.05, 1 Ag at 3.06", "height_over_the_clean_slab's_outermost_atom_A": -0.07, "most_displaced_atom_of_the_slab": "Ag, by 2.57 Å, with its neighbours 1 Ag at 2.77, 1 Ag at 2.78, 1 Ag at 2.79, 1 Mo at 2.79 Å", "place": "in the place of the atom that it pushed out", "adatom's_Bader_charge_e": 0.62, "adatom's_Hirshfeld_moment_muB": 3.15, "cell's_moment_muB": 3.45, "change_in_the_work_function_eV": -0.16, "atoms_around_the_adatom_A": "Mo 0.00 0.00 0.00; Ag -0.87 2.60 0.03; Ag 0.98 -2.59 0.09; Ag -2.61 -0.91 0.19; Ag -0.73 -1.69 2.09; Ag 0.69 1.32 -2.36; Ag 2.81 -0.29 0.10; Ag -1.08 -1.64 -2.22; Ag 1.90 2.28 0.06; Ag 1.58 -1.25 -2.29; Ag -1.97 0.92 -2.16; Ag -3.44 1.67 0.17; Ag -1.64 -3.46 0.17"}, "other site 1": {"energy_over_the_lowest_site_eV": 0.031, "place": "a long bridge (the lattice's own site)", "nearest_neighbours_A": "2 Ag at 2.82, 1 Ag at 2.92, 1 Ag at 2.94", "height_over_the_clean_slab's_outermost_atom_A": 2.13, "most_displaced_atom_of_the_slab": "Ag, by 0.24 Å", "adatom's_Bader_charge_e": 0.39, "adatom's_Hirshfeld_moment_muB": 4.54, "cell's_moment_muB": 4.89, "change_in_the_work_function_eV": -0.43, "atoms_around_the_adatom_A": "Mo 0.00 0.00 0.00; Ag 0.99 1.51 -2.16; Ag -1.10 -1.44 -2.17; Ag 1.63 -1.15 -2.13; Ag -1.73 1.22 -2.04; Ag -0.28 0.20 -4.45; Ag -0.07 -3.95 -2.09; Ag 3.70 1.39 -2.09"}}, "in_the_other_searches": {"RPBE": {"lowest site": {"nearest_neighbours_A": "2 Ag at 2.85, 2 Ag at 2.99", "size_of_the_adatom's_moment_muB": 4.45}, "saddle of the easiest hop": {"nearest_neighbours_A": "1 Ag at 2.79, 1 Ag at 2.87, 1 Ag at 2.97", "size_of_the_adatom's_moment_muB": 4.49}}}, "clean_surface": {"work_function_eV": {"r²SCAN+rVV10": 4.47, "PBEsol": 4.57, "RPBE": 4.27}, "top_layer's_d_band_centre_from_the_Fermi_level_eV": {"r²SCAN+rVV10": {"Ag": -4.47}}}, "free_atom": {"moment_muB": {"r²SCAN+rVV10": 6.0, "PBEsol": 6.0, "RPBE": 6.0}}, "notes_on_the_results": {"doubts": ["RPBE converged on a lower minimum than the one given, which the search's last paths don't include, so it may have missed a lower site.", "The separate search in RPBE gave a lower barrier for exchange with a surface atom. Its saddle isn't quite r²SCAN+rVV10's, so the difference may be a missed path's, and not the functional's."]}, "run_times": ["r²SCAN+rVV10 relaxation of a bulk metal in the DFT code (1 atoms): 9 s on 8 vCPUs (AMD EPYC).", "r²SCAN+rVV10 relaxation of a clean slab (80 atoms): 612 s on 16 vCPUs (AMD EPYC).", "search for sites and paths on the learned potential PET-MAD-S v1.6.0 (81 atoms): 1,093 s on 8 vCPUs (AMD EPYC).", "r²SCAN+rVV10 single points that steer the search in the DFT code, 23 runs (81 atoms): 145 to 369 s each on 16 vCPUs (AMD EPYC, Intel Xeon).", "search for sites and paths on the learned potential PET-OMat-S v1.0.0, corrected to the DFT points so far, 17 runs (81 atoms): 423 to 1,295 s each on 16 vCPUs (AMD EPYC, Intel Xeon).", "r²SCAN+rVV10 points that settle a minimum, and its search for lower states, in the DFT code, 5 runs (81 atoms): 543 to 1,288 s each on 16 vCPUs (AMD EPYC).", "r²SCAN+rVV10 points that settle a saddle, and its search for lower states, in the DFT code, 4 runs (81 atoms): 948 to 1,975 s each on 16 vCPUs (AMD EPYC).", "r²SCAN+rVV10 single point of a clean slab, with the search for lower states, in the DFT code (80 atoms): 872 s on 16 vCPUs (AMD EPYC).", "r²SCAN+rVV10 states of a free atom in the DFT code (1 atoms): 25 s on 8 vCPUs (AMD EPYC).", "r²SCAN+rVV10 single points for the adatom's vibrations in the DFT code, 2 runs (81 atoms): 875 to 1,045 s each on 16 vCPUs (AMD EPYC).", "PBEsol relaxation of a bulk metal in the DFT code (1 atoms): 7 s on 8 vCPUs (AMD EPYC).", "PBEsol relaxation of a clean slab, 2 runs (80 atoms): 41 to 298 s each on 16 vCPUs (AMD EPYC).", "PBEsol single point of a clean slab, with the search for lower states, in the DFT code (80 atoms): 490 s on 16 vCPUs (AMD EPYC).", "PBEsol states of a free atom in the DFT code (1 atoms): 10 s on 8 vCPUs (AMD EPYC).", "PBEsol points that settle a minimum, and its search for lower states, in the DFT code, 2 runs (81 atoms): 597 to 1,095 s each on 16 vCPUs (AMD EPYC).", "PBEsol points that settle a saddle, and its search for lower states, in the DFT code, 2 runs (81 atoms): 576 to 1,449 s each on 16 vCPUs (AMD EPYC).", "RPBE relaxation of a bulk metal in the DFT code (1 atoms): 7 s on 8 vCPUs (AMD EPYC).", "RPBE relaxation of a clean slab, 2 runs (80 atoms): 59 to 320 s each on 16 vCPUs (AMD EPYC).", "RPBE single point of a clean slab, with the search for lower states, in the DFT code (80 atoms): 504 s on 16 vCPUs (AMD EPYC).", "RPBE states of a free atom in the DFT code (1 atoms): 9 s on 8 vCPUs (AMD EPYC).", "RPBE points that settle a minimum, and its search for lower states, in the DFT code, 11 runs (81 atoms): 323 to 1,575 s each on 16 vCPUs (AMD EPYC, Intel Xeon).", "RPBE points that settle a saddle, and its search for lower states, in the DFT code, 10 runs (81 atoms): 479 to 1,722 s each on 16 vCPUs (AMD EPYC, Intel Xeon).", "RPBE single points that steer the search in the DFT code, 19 runs (81 atoms): 76 to 382 s each on 16 vCPUs (AMD EPYC, Intel Xeon).", "search for sites and paths on the learned potential PET-OMat-S v1.0.0, corrected to the DFT points so far, 14 runs (81 atoms): 414 to 982 s each on 8 vCPUs (AMD EPYC, Intel Xeon).", "RPBE single points that steer the search in the DFT code, 8 runs (81 atoms): 12 to 19 s each on one H100.", "RPBE points that settle a minimum, and its search for lower states, in the DFT code, 7 runs (81 atoms): 33 to 76 s each on one H100.", "RPBE points that settle a saddle, and its search for lower states, in the DFT code, 7 runs (81 atoms): 48 to 75 s each on one H100.", "r²SCAN+rVV10 points that settle a minimum, and its search for lower states, in the DFT code (81 atoms): 69 s on one H100.", "PBEsol points that settle a minimum, and its search for lower states, in the DFT code (81 atoms): 56 s on one H100.", "r²SCAN+rVV10 relaxation of a clean slab (80 atoms): 21 s on one H100.", "r²SCAN+rVV10 single point of a clean slab, with the search for lower states, in the DFT code (80 atoms): 41 s on one H100.", "PBEsol relaxation of a clean slab (80 atoms): 13 s on one H100.", "PBEsol single point of a clean slab, with the search for lower states, in the DFT code (80 atoms): 23 s on one H100.", "RPBE relaxation of a clean slab (80 atoms): 16 s on one H100.", "RPBE single point of a clean slab, with the search for lower states, in the DFT code (80 atoms): 24 s on one H100."]}